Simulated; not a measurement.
{"material": "amorphous Si₁O₁.₇₁N₀.₁₉ on monolayer WS₂", "family": "amorphous insulators on monolayer channels", "design": {"channel": "WS2", "host": "Si", "guest": null, "share": 0.2, "nitrogen": 0.1}, "what": "one periodic stack of amorphous Si₁O₁.₇₁N₀.₁₉ and monolayer WS₂, with two interfaces", "formula": "W12H8N8O80S24Si44", "method": "A stack is periodic, with one perfect trigonal prismatic sheet of 12 formula units between the two faces of a film of the insulator. The film was melted and quenched alone by the learned potential PET-MAD, with every mass set to 25 u, and four hydrogens on each face, which extra anions balance (two H₂O in an oxide). Restraints kept it within 21 Å, the anions apart, and each hydrogen on an anion near its face. That potential, with D3's dispersion, laid the sheet on the film and set the stack's height. Then r²SCAN+rVV10 relaxed its atoms for up to about eight steps at Γ, and r²SCAN at one other k-point lined up the sheet and the film's middle by the potentials at their atoms. The insulator's edges are medians over 6 cells of the glass alone, which PET-MAD quenched and r²SCAN relaxed. They are from PBE0 with 1/ε∞ of exact exchange, in one snapshot of PET-MAD's zero-point and 300 K vibrations. The sheet is cut from the 2H crystal, as r²SCAN+rVV10 relaxes that. Its edges are the free sheet's in HSE06, each moved as spin–orbit coupling moves r²SCAN's. The code is our DFT code, but for the crystal, the spin–orbit shifts and the glass's ε∞, which are VASP's.", "check_against_measurements": {"summary": "This method failed its check, against 20 barriers for holes by photoemission on MoS₂ and WS₂ of one or more layers. A change of insulator was 1.31 eV off (root mean square), where 0.5 was allowed and predicting no change gives 1.28. The values were 1.0 eV off, and the worst, one each of TiO₂ and ZnO, 2.5 eV. Three changes of channel on silica were 0.95 eV off, against 0.57. Six conduction edges by internal photoemission were from 0.4 eV too low to 1.4 eV too high. These figures are from before hydrogen was tethered to the anions in the melt. The channel's gap, which the barrier for electrons subtracts, is unchecked, as are the density, the permittivity and the bonds.", "properties": {}}, "caveats": ["The barriers rest on the dipoles of the film's faces, which the potential and the assumed amount of hydrogen set, and the standard errors leave that out. The potential feels no long-range field, and nothing keeps a film unpolarised. So a stack's barriers are for the film's middle, between faces whose own can differ by 2 eV. An insulator that is grown on a sheet may meet it quite differently, and its screening of the sheet's gap isn't included.", "A stack has a gap if r²SCAN gives it over 0.3 eV at its one k-point. The others are averaged in, and the mean is unsound if they are the majority.", "By our own rule, a cell is partly crystallised if its cations' strongest Bragg peak is over half a perfect crystal's. Glassy ones have 0.15 to 0.4 of it, and some lie between.", "The hybrid's gaps of these glasses can miss those of real films by about 2 eV either way. Silica's is 9.9 eV against a measured 8.9 (Afanas'ev and Stesmans, 2000).", "The quick quench leaves defects in some films, such as molecules of water, or silicon with under four anions."], "against_photoemission": "This very pair wasn't compared. In the check's SiO₂ on monolayer WS₂, the barrier for holes is 0.97 eV above one group's measured value. In the check's SiO₂ on multilayer WS₂, the insulator's conduction edge over the channel's valence edge is 0.59 eV above one group's measured value, and the barrier for holes is 0.85 eV above one group's measured value. Nitrogen moves the valence edge, and this design may miss by another amount.", "this_stack": {"electron_barrier_ev": 3.021, "hole_barrier_ev": 3.435, "r2scan_gap_at_one_k_point_ev": 0.034}, "mean_of_all_stacks": {"electron_barrier_ev": 2.929, "hole_barrier_ev": 3.527, "percent_with_a_gap": 87.5}, "partly_crystallised": false, "strongest_bragg_peak_of_the_cations": 0.249, "closest_pair_across_without_hydrogen": {"atoms": "S–O", "angstrom": 3.08}, "hydrogens_on_no_anion": 0, "oxygens_with_two_or_more_hydrogens": 1, "silicons_with_under_four_anions": 3, "quench_ps": 13.8, "structure_from_learned_potential": {"lattice_angstrom": [[10.97, 0.0, 0.0], [-5.485, 9.5, 0.0], [0.0, 0.0, 29.537]], "sites_fractional": [["W", 0.1651, 0.6666, 0.0568], ["S", 0.8312, 0.3328, 0.0037], ["S", 0.8306, 0.3331, 0.1094], ["W", 0.3315, 0.9998, 0.0568], ["S", 0.998, 0.6661, 0.0038], ["S", 0.9976, 0.6666, 0.1091], ["W", 0.1637, 0.1655, 0.0572], ["S", 0.8314, 0.8334, 0.0036], ["S", 0.8315, 0.8329, 0.1095], ["W", 0.3314, 0.5, 0.057], ["S", 0.9983, 0.1664, 0.0041], ["S", 0.9979, 0.1667, 0.1099], ["W", 0.498, 0.8333, 0.0568], ["S", 0.1651, 0.4996, 0.0041], ["S", 0.1651, 0.5002, 0.1095], ["W", 0.4985, 0.3331, 0.057], ["S", 0.1652, 0.0006, 0.0038], ["S", 0.1646, 0.9996, 0.1097], ["W", 0.6653, 0.6664, 0.0565], ["S", 0.3303, 0.3324, 0.0051], ["S", 0.3314, 0.333, 0.1097], ["W", 0.8315, 0.9994, 0.0569], ["S", 0.4975, 0.6661, 0.0039], ["S", 0.4989, 0.6672, 0.1091], ["W", 0.6647, 0.1663, 0.0566], ["S", 0.3321, 0.8333, 0.004], ["S", 0.3315, 0.8336, 0.1096], ["W", 0.8309, 0.4993, 0.0565], ["S", 0.4983, 0.1668, 0.0038], ["S", 0.4985, 0.1668, 0.1096], ["W", 0.9979, 0.8335, 0.0566], ["S", 0.6641, 0.4988, 0.0037], ["S", 0.6651, 0.5001, 0.1096], ["W", 0.9977, 0.3329, 0.0569], ["S", 0.6646, 0.9993, 0.0041], ["S", 0.6644, 0.0002, 0.1097], ["O", 0.7187, 0.7552, 0.6089], ["Si", 0.1974, 0.1492, 0.7847], ["O", 0.0307, 0.0829, 0.7735], ["O", 0.3032, 0.5814, 0.79], ["O", 0.7227, 0.7717, 0.6969], ["O", 0.3454, 0.9216, 0.3611], ["Si", 0.0722, 0.4921, 0.3389], ["O", 0.8178, 0.2618, 0.6551], ["Si", 0.4501, 0.945, 0.5894], ["O", 0.2557, 0.8848, 0.6969], ["Si", 0.3019, 0.1104, 0.5762], ["Si", 0.3421, 0.2549, 0.6613], ["O", 0.2549, 0.0427, 0.7695], ["N", 0.1271, 0.0585, 0.5745], ["Si", 0.3429, 0.2532, 0.3122], ["O", 0.6907, 0.0803, 0.378], ["O", 0.8417, 0.7312, 0.4309], ["N", 0.5734, 0.3617, 0.7626], ["O", 0.6144, 0.0832, 0.8126], ["O", 0.712, 0.9673, 0.652], ["Si", 0.4619, 0.416, 0.7754], ["O", 0.0916, 0.3995, 0.2172], ["O", 0.9463, 0.1623, 0.3439], ["O", 0.625, 0.0897, 0.5944], ["Si", 0.5808, 0.9528, 0.5061], ["Si", 0.704, 0.7037, 0.4021], ["Si", 0.5204, 0.3457, 0.5334], ["O", 0.1621, 0.4156, 0.3465], ["O", 0.3695, 0.627, 0.2733], ["O", 0.3784, 0.1723, 0.6985], ["O", 0.3255, 0.9804, 0.5888], ["O", 0.6316, 0.1205, 0.5038], ["O", 0.7674, 0.0499, 0.7515], ["Si", 0.178, 0.7997, 0.3674], ["O", 0.8599, 0.4397, 0.7785], ["Si", 0.1782, 0.4778, 0.8237], ["O", 0.9917, 0.4434, 0.5895], ["O", 0.0557, 0.8822, 0.4922], ["O", 0.4802, 0.804, 0.2076], ["O", 0.1068, 0.8102, 0.4129], ["O", 0.5363, 0.8329, 0.7815], ["O", 0.2794, 0.4673, 0.5938], ["O", 0.039, 0.1102, 0.4981], ["Si", 0.9404, 0.4021, 0.8177], ["Si", 0.3575, 0.7512, 0.2455], ["O", 0.9373, 0.8184, 0.8701], ["Si", 0.603, 0.9998, 0.7661], ["O", 0.5738, 0.566, 0.2783], ["Si", 0.3255, 0.3396, 0.8618], ["Si", 0.06, 0.5241, 0.2308], ["O", 0.4177, 0.5061, 0.2022], ["O", 0.9449, 0.9617, 0.6489], ["Si", 0.54, 0.5583, 0.4812], ["Si", 0.7184, 0.7193, 0.7468], ["O", 0.706, 0.8496, 0.3902], ["Si", 0.9766, 0.3454, 0.6319], ["O", 0.3826, 0.7147, 0.7105], ["Si", 0.6244, 0.5036, 0.3188], ["O", 0.389, 0.5224, 0.5044], ["O", 0.6682, 0.68, 0.5103], ["O", 0.4975, 0.4483, 0.5676], ["O", 0.8721, 0.8766, 0.5489], ["O", 0.5587, 0.6064, 0.4289], ["Si", 0.4319, 0.6845, 0.7588], ["O", 0.0975, 0.2563, 0.4185], ["O", 0.2277, 0.1856, 0.8382], ["O", 0.4419, 0.8851, 0.5389], ["Si", 0.344, 0.0332, 0.7266], ["O", 0.3243, 0.3485, 0.2733], ["Si", 0.7379, 0.4687, 0.7652], ["O", 0.0443, 0.3491, 0.7957], ["O", 0.7922, 0.8423, 0.7832], ["Si", 0.1084, 0.2562, 0.364], ["N", 0.1744, 0.2199, 0.6499], ["N", 0.2213, 0.8235, 0.8935], ["O", 0.8283, 0.293, 0.8529], ["Si", 0.9712, 0.3375, 0.5426], ["O", 0.3972, 0.2221, 0.6153], ["O", 0.1386, 0.8435, 0.3179], ["Si", 0.8157, 0.1902, 0.3464], ["O", 0.4312, 0.863, 0.637], ["O", 0.8378, 0.0739, 0.4439], ["O", 0.0763, 0.5402, 0.8411], ["O", 0.8978, 0.3742, 0.3577], ["O", 0.2984, 0.3068, 0.7605], ["O", 0.8344, 0.0562, 0.8361], ["O", 0.2342, 0.4206, 0.8641], ["O", 0.6923, 0.9298, 0.5342], ["O", 0.4912, 0.3583, 0.3375], ["Si", 0.3909, 0.8591, 0.6901], ["N", 0.0046, 0.4889, 0.2867], ["Si", 0.4181, 0.5133, 0.2566], ["O", 0.7382, 0.4604, 0.3002], ["O", 0.1443, 0.6373, 0.3654], ["Si", 0.0206, 0.9755, 0.5281], ["Si", 0.8646, 0.0141, 0.786], ["O", 0.514, 0.7013, 0.5694], ["Si", 0.7759, 0.8592, 0.65], ["O", 0.5346, 0.6029, 0.7563], ["Si", 0.31, 0.9527, 0.3086], ["O", 0.6702, 0.0763, 0.9014], ["O", 0.7029, 0.622, 0.3566], ["O", 0.1167, 0.4239, 0.6635], ["Si", 0.6946, 0.9725, 0.4165], ["O", 0.755, 0.2191, 0.2991], ["O", 0.5657, 0.9069, 0.4528], ["O", 0.382, 0.1884, 0.5299], ["O", 0.3472, 0.1121, 0.2963], ["O", 0.7976, 0.6285, 0.7507], ["Si", 0.7346, 0.1219, 0.8516], ["O", 0.3908, 0.4249, 0.6703], ["Si", 0.0044, 0.8506, 0.4398], ["Si", 0.4164, 0.538, 0.5598], ["O", 0.6524, 0.3323, 0.5521], ["Si", 0.0, 0.1111, 0.446], ["O", 0.5515, 0.4156, 0.4835], ["O", 0.9242, 0.5178, 0.207], ["O", 0.0204, 0.9944, 0.4184], ["O", 0.2099, 0.201, 0.3461], ["O", 0.3772, 0.8886, 0.2736], ["Si", 0.2442, 0.3998, 0.6444], ["Si", 0.7647, 0.1134, 0.6266], ["N", 0.3222, 0.8378, 0.882], ["Si", 0.7143, 0.2288, 0.5446], ["N", 0.4893, 0.0031, 0.7274], ["Si", 0.6929, 0.7857, 0.5539], ["O", 0.4578, 0.4415, 0.8291], ["O", 0.1991, 0.6779, 0.2249], ["N", 0.9387, 0.1797, 0.6039], ["Si", 0.0436, 0.0981, 0.6172], ["Si", 0.8338, 0.3917, 0.3023], ["O", 0.3931, 0.3263, 0.9078], ["H", 0.935, 0.5618, 0.1776], ["H", 0.4612, 0.5941, 0.1856], ["H", 0.4914, 0.8739, 0.1856], ["H", 0.1376, 0.4067, 0.1886], ["H", 0.9938, 0.8143, 0.8943], ["H", 0.5999, 0.9808, 0.9081], ["H", 0.3368, 0.2622, 0.9315], ["H", 0.891, 0.865, 0.883]]}, "structure_after_r2scan": {"lattice_angstrom": [[10.97, 0.0, 0.0], [-5.485, 9.5, 0.0], [0.0, 0.0, 29.537]], "sites_fractional": [["W", 0.0814, 0.633, 0.0544], ["S", 0.7464, 0.2992, 0.0014], ["S", 0.7461, 0.2986, 0.1076], ["W", 0.2458, 0.9653, 0.0546], ["S", 0.913, 0.6325, 0.0019], ["S", 0.9133, 0.6321, 0.1072], ["W", 0.0769, 0.1298, 0.0549], ["S", 0.7463, 0.7989, 0.0016], ["S", 0.7459, 0.7987, 0.1077], ["W", 0.2463, 0.4676, 0.0545], ["S", 0.9127, 0.1319, 0.0015], ["S", 0.9123, 0.1322, 0.1079], ["W", 0.4106, 0.7973, 0.0543], ["S", 0.079, 0.4653, 0.0015], ["S", 0.0791, 0.4655, 0.1074], ["W", 0.4149, 0.2996, 0.0549], ["S", 0.0793, 0.9655, 0.0015], ["S", 0.0797, 0.9653, 0.1078], ["W", 0.5797, 0.6319, 0.0546], ["S", 0.2449, 0.2982, 0.0029], ["S", 0.2456, 0.299, 0.1075], ["W", 0.7478, 0.9658, 0.0547], ["S", 0.4132, 0.6321, 0.0013], ["S", 0.4129, 0.6329, 0.1071], ["W", 0.5796, 0.1342, 0.0544], ["S", 0.2459, 0.7993, 0.0012], ["S", 0.2464, 0.7994, 0.1076], ["W", 0.7452, 0.4642, 0.0546], ["S", 0.4125, 0.1325, 0.0016], ["S", 0.4126, 0.132, 0.1077], ["W", 0.9131, 0.8005, 0.0547], ["S", 0.5805, 0.466, 0.0018], ["S", 0.5805, 0.4659, 0.1078], ["W", 0.9121, 0.298, 0.0545], ["S", 0.5791, 0.9651, 0.0021], ["S", 0.5789, 0.9657, 0.1069], ["O", 0.7313, 0.7738, 0.6098], ["Si", 0.2166, 0.1493, 0.7867], ["O", 0.05, 0.0829, 0.7755], ["O", 0.3224, 0.5805, 0.79], ["O", 0.7367, 0.7719, 0.6976], ["O", 0.3665, 0.9309, 0.3608], ["Si", 0.0951, 0.5021, 0.3405], ["O", 0.8394, 0.2811, 0.6491], ["Si", 0.4744, 0.954, 0.5917], ["O", 0.2731, 0.8849, 0.6986], ["Si", 0.3245, 0.1183, 0.5787], ["Si", 0.3603, 0.2588, 0.6638], ["O", 0.2751, 0.0435, 0.7713], ["N", 0.1485, 0.0636, 0.5771], ["Si", 0.3654, 0.2638, 0.3131], ["O", 0.7144, 0.0901, 0.3795], ["O", 0.8656, 0.7415, 0.4319], ["N", 0.5922, 0.3624, 0.7639], ["O", 0.6286, 0.0787, 0.8138], ["O", 0.737, 0.9828, 0.6591], ["Si", 0.4806, 0.4149, 0.7777], ["O", 0.1187, 0.404, 0.2208], ["O", 0.9699, 0.1745, 0.3452], ["O", 0.6379, 0.0822, 0.6004], ["Si", 0.6077, 0.975, 0.5074], ["Si", 0.7269, 0.7127, 0.4037], ["Si", 0.5471, 0.3546, 0.5363], ["O", 0.1861, 0.4274, 0.3487], ["O", 0.3896, 0.6364, 0.2731], ["O", 0.397, 0.1729, 0.6999], ["O", 0.3489, 0.9898, 0.5926], ["O", 0.6671, 0.1432, 0.5008], ["O", 0.7875, 0.0508, 0.7538], ["Si", 0.1991, 0.8111, 0.3682], ["O", 0.8816, 0.4401, 0.7736], ["Si", 0.1946, 0.4785, 0.8227], ["O", 0.0266, 0.4576, 0.5849], ["O", 0.0773, 0.8916, 0.4941], ["O", 0.4945, 0.809, 0.2066], ["O", 0.1298, 0.8223, 0.4139], ["O", 0.5562, 0.8317, 0.7815], ["O", 0.3038, 0.4681, 0.5946], ["O", 0.0644, 0.1216, 0.5004], ["Si", 0.9578, 0.4024, 0.8141], ["Si", 0.3739, 0.7581, 0.2449], ["O", 0.9792, 0.8875, 0.8665], ["Si", 0.6219, 0.9992, 0.7669], ["O", 0.5957, 0.5769, 0.2795], ["Si", 0.3408, 0.3427, 0.8639], ["Si", 0.08, 0.5254, 0.2317], ["O", 0.4416, 0.5154, 0.2028], ["O", 0.964, 0.9599, 0.6514], ["Si", 0.5649, 0.5643, 0.4826], ["Si", 0.7366, 0.7205, 0.7472], ["O", 0.7276, 0.8584, 0.3925], ["Si", 0.9973, 0.3484, 0.6253], ["O", 0.3991, 0.7141, 0.7113], ["Si", 0.6472, 0.5148, 0.3199], ["O", 0.4117, 0.5222, 0.5052], ["O", 0.6904, 0.6924, 0.5106], ["O", 0.5281, 0.4619, 0.5695], ["O", 0.8921, 0.8859, 0.5502], ["O", 0.5821, 0.6099, 0.4299], ["Si", 0.4509, 0.6839, 0.7589], ["O", 0.1219, 0.2669, 0.4201], ["O", 0.2484, 0.1881, 0.84], ["O", 0.4669, 0.9077, 0.5389], ["Si", 0.363, 0.0334, 0.7278], ["O", 0.3472, 0.3592, 0.2743], ["Si", 0.757, 0.4666, 0.7612], ["O", 0.0635, 0.3494, 0.7939], ["O", 0.811, 0.8415, 0.7841], ["Si", 0.1315, 0.267, 0.3656], ["N", 0.1929, 0.2216, 0.6527], ["N", 0.2744, 0.8706, 0.878], ["O", 0.8441, 0.2959, 0.8491], ["Si", 0.0166, 0.4141, 0.5284], ["O", 0.4188, 0.234, 0.6172], ["O", 0.1578, 0.8546, 0.319], ["Si", 0.8385, 0.2007, 0.3481], ["O", 0.4403, 0.8552, 0.6373], ["O", 0.8631, 0.0855, 0.4451], ["O", 0.0914, 0.5411, 0.8381], ["O", 0.92, 0.3849, 0.3595], ["O", 0.3173, 0.3069, 0.7625], ["O", 0.8524, 0.0582, 0.8375], ["O", 0.2476, 0.4217, 0.8637], ["O", 0.7148, 0.9433, 0.5345], ["O", 0.5139, 0.369, 0.3383], ["Si", 0.4072, 0.858, 0.6902], ["N", 0.0275, 0.4966, 0.2881], ["Si", 0.4405, 0.5236, 0.2572], ["O", 0.7615, 0.4713, 0.3016], ["O", 0.1651, 0.6487, 0.366], ["Si", 0.0426, 0.9852, 0.5305], ["Si", 0.884, 0.0134, 0.7881], ["O", 0.5301, 0.7094, 0.5674], ["Si", 0.7937, 0.8709, 0.6525], ["O", 0.5531, 0.6025, 0.7575], ["Si", 0.3288, 0.9615, 0.3087], ["O", 0.6973, 0.0905, 0.9027], ["O", 0.7263, 0.6335, 0.3575], ["O", 0.1328, 0.427, 0.6602], ["Si", 0.7185, 0.9833, 0.4186], ["O", 0.7774, 0.2298, 0.3009], ["O", 0.5894, 0.9214, 0.4543], ["O", 0.406, 0.1988, 0.5327], ["O", 0.3685, 0.1221, 0.297], ["O", 0.8149, 0.6286, 0.7501], ["Si", 0.7526, 0.1247, 0.8518], ["O", 0.4064, 0.4281, 0.6731], ["Si", 0.0277, 0.8617, 0.4417], ["Si", 0.4392, 0.5437, 0.5606], ["O", 0.679, 0.341, 0.5542], ["Si", 0.0253, 0.1231, 0.4485], ["O", 0.5808, 0.4244, 0.4859], ["O", 0.9375, 0.506, 0.209], ["O", 0.0439, 0.0057, 0.4206], ["O", 0.2328, 0.2123, 0.3472], ["O", 0.3918, 0.8946, 0.2731], ["Si", 0.2611, 0.4008, 0.6452], ["Si", 0.7835, 0.1211, 0.6278], ["N", 0.363, 0.8519, 0.8747], ["Si", 0.7723, 0.2828, 0.5298], ["N", 0.5072, 0.0018, 0.7284], ["Si", 0.7118, 0.7987, 0.5541], ["O", 0.4761, 0.4409, 0.8313], ["O", 0.2145, 0.6814, 0.2248], ["N", 0.9562, 0.1762, 0.6087], ["Si", 0.06, 0.0998, 0.6202], ["Si", 0.8567, 0.402, 0.3038], ["O", 0.3984, 0.3336, 0.9122], ["H", 0.932, 0.5395, 0.1792], ["H", 0.4739, 0.6014, 0.1858], ["H", 0.5115, 0.8797, 0.1841], ["H", 0.1604, 0.4021, 0.1923], ["H", 0.0541, 0.8772, 0.8794], ["H", 0.6383, 0.9989, 0.9156], ["H", 0.3412, 0.314, 0.9393], ["H", 0.9462, 0.9207, 0.8912]]}, "definitions": "The barrier for holes is the channel's valence edge less the insulator's, and that for electrons is the insulator's conduction edge less the channel's. By our own rule, the glass's valence edge passes over one filled level for every 20 anions, which in oxides usually puts it 0.2 to 0.7 eV under the highest, and with nitrogen can put it further. Its conduction edge passes over up to as many empty levels that are spread over fewer than ten atoms.", "run_times": ["r²SCAN and HSE06 on the channel in our DFT code, 2 runs (3 to 12 atoms): 22 to 28 s each on 16 vCPUs (AMD EPYC, Intel Xeon).", "melt, quench and vibrations of the glass with PET-MAD, 6 runs (119 atoms): 1,652 to 2,579 s each on 4 vCPUs (AMD EPYC).", "r²SCAN relaxation of the glass in our DFT code, 6 runs (119 atoms): 101 to 241 s each on 16 vCPUs (AMD EPYC, Intel Xeon).", "levels of the glass in our DFT code, once with HSE06 and twice with dielectric-dependent PBE0, 6 runs (119 atoms): 208 to 285 s each on 16 vCPUs (AMD EPYC).", "melt and quench of the film with PET-MAD, 16 runs (140 atoms): 854 to 2,602 s each on 4 vCPUs (AMD EPYC, Intel Xeon).", "relaxation of the sheet on the film with PET-MAD and D3, 16 runs (176 atoms): 297 to 1,273 s each on 4 vCPUs (AMD EPYC, Intel Xeon).", "r²SCAN+rVV10 relaxation of the stack in our DFT code, 16 runs (176 atoms): 55 to 198 s each on 16 vCPUs (AMD EPYC)."]}